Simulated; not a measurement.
{"formula": "Ba5Ir2O9", "space_group": "P321", "property": "piezoelectric response", "method": {"name": "r²SCAN, from the Berry phases and stresses of strained cells, the Born charges and the vibrations at Γ, at 0 K", "program": "dft", "known_error": "In our tests of r²SCAN on three crystals like wurtzite, d₃₃ was 2 to 20% from the measured one, and a soft crystal's coefficients, or those whose electrons' and atoms' parts largely cancel, can be much further off."}, "notes": ["The coefficients are the independent ones of one domain, in Voigt's notation, with x along a and y in the plane of a and b. e is for a held strain, and d for a free crystal. Both change sign in the inverted crystal.", "The values leave out spin–orbit coupling."], "caution": "Some of these results are doubtful; see the notes after them.", "structure": {"cell": {"a": 10.173, "c": 8.882}, "sites": [["Ba", "1a", 0, 0, 0], ["Ba", "2d", "1/3", "2/3", 0.2463], ["Ba", "3e", 0.6342, 0, 0], ["Ba", "3f", 0.6717, 0, 0.5], ["Ba", "6g", 0.0335, 0.3371, 0.7351], ["Ir", "2c", 0, 0, 0.3598], ["Ir", "2d", "1/3", "2/3", 0.6052], ["Ir", "2d", "1/3", "2/3", 0.8854], ["O", "3f", 0.1596, 0, 0.5], ["O", "6g", 0.0076, 0.8402, 0.2272], ["O", "6g", 0.1604, 0.6503, 0.7455], ["O", "6g", 0.1802, 0.4966, 0.0182], ["O", "6g", 0.1816, 0.5028, 0.4724]], "relaxed_in": "r²SCAN", "starting_structure": "a guess, made by putting other elements into another crystal's structure, and relaxing or resizing it with learned potentials"}, "values": {"largest_longitudinal_e_C_per_m2": 0.04, "largest_longitudinal_d_pC_per_N": 0.6, "largest_shear_d_pC_per_N": 1.2, "size_of_hydrostatic_d_pC_per_N": 0.0, "largest_longitudinal_g_mV_m_per_N": 3.9, "largest_thickness_coupling_k2_percent": 0.0, "largest_shear_thickness_coupling_k2_percent": 0.0, "largest_clamped_film_e31f_C_per_m2": 0.06, "largest_harvesting_figure_GPa": 0.03, "e_C_per_m2": {"e11": -0.04, "e14": 0.01}, "d_pC_per_N": {"d11": -0.6, "d14": 0.3}, "elastic_constants_GPa": {"C11": 128, "C12": 56.5, "C13": 50.3, "C33": 212, "C44": 27.4, "C14": 0.8}}, "ground_state": {"method": "r²SCAN", "program": "dft", "energy_above_hull_meV_per_atom": 0, "magnetic_order": "none"}, "notes_on_the_results": {"notes": ["The longitudinal e is largest in size along a, at −0.04 C/m². Of that, −0.02 comes from the electrons with the atoms held, and −0.02 from the atoms' shifts.", "A plate's most nearly longitudinal thickness vibration has a coupling k² of under 0.1%, however the plate is cut. A shear thickness vibration's k² is under 0.1% in any cut.", "In a film that its substrate holds in the plane, the transverse coefficient e₃₁,f, which is the charge on its faces for a stretch in the plane, is up to 0.06 C/m² in size, with the film's normal along a. With that normal, e₃₁,f is +0.06 C/m² for a stretch along (x, y, z) = (0.00, 0.99, 0.14), against +0.02 for one across that. Of the +0.06, +0.03 comes from the electrons with the atoms held, and +0.03 from the atoms' shifts. The harvesting figure e₃₁,f²/ε is under 0.1 GPa.", "In size, the largest longitudinal d is 0.6 pC/N, along a. The largest voltage coefficient g of a plate with electrodes on its faces, which is d over the free crystal's permittivity, both along its normal, is 3.9 mV m/N, along a. The largest shear coefficient of any cut is 1.2 pC/N in size, with the field along (x, y, z) = (0.00, −0.99, 0.11), and the shear in a plane that contains the field. The crystal isn't polar, so an equal pressure on all sides gives no polarisation.", "No total e here reaches 0.1 C/m², and two programs' values can differ by 0.02 C/m², so e and the figures that follow from it are rough.", "The remaining notes are on the crystal's structure and ground state.", "The ground state's band edges weren't searched for again with spin–orbit coupling, so its gap with that may be too wide.", "In r²SCAN, a gap as narrow as this crystal's is often half the real one, or less."]}, "run_times": {"this_property": ["r²SCAN DFPT Γ-point phonons, permittivity and Born charges with their ground state (48 atoms, 80 k-points, further k-points of its own for the field's response): 16 min on 16 vCPUs (AMD EPYC).", "r²SCAN single point with Berry-phase polarisation, 5 runs (48 atoms, 5×5×5 k-mesh): 47 s to 2.0 min each on 16 vCPUs (AMD EPYC), summing to 6.7 min.", "Together these used 6.1 vCPU-hours."]}}